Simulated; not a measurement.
{"formula": "CoAs2O4", "space_group": "P4_2/m", "property": "magnetic ground state among collinear orders", "method": {"name": "r²SCAN+U (U = 2.3 eV on Co)", "program": "dft", "known_error": "On oxides and halides with a U in our tests, it told rightly whether a magnet has a net moment or is an antiferromagnet in 158 of 184, missed measured ordered moments by 0.3 μB on average, and gave an order to 10 of 11 that really have none. Its competing phases and elements may have used any of our builds. Put on one zero, their energies agreed within 0.13 meV per atom in nine of ten, but about one magnetic run in fifty ended in another state."}, "notes": ["The moments are spins alone, and a site's is that within a sphere whose radius is about 0.4 of its atom's shortest bond.", "A label such as O2 counts that element's sites, in the structure's order.", "In our tests on oxides, the gap in r²SCAN with a U missed measured ones by 0.5 eV on average, and was about as often too wide as too narrow.", "With a U, an order of the d orbitals can distort a crystal far more than it really does."], "caution": "Some of these results are doubtful; see the notes after them.", "values": {"magnetic_order": "antiferromagnetic", "kind_of_order_is_decided_in_this_method": true, "net_moment_μB_per_formula_unit": 0.0, "site_moments_μB": {"Co": [2.59, -2.59], "O2": [0.06, -0.06], "O1": [0.07, -0.07]}, "list_of_orders": [{"order": "the ground state's order (spins opposed in none of the Co–Co pairs at 2.79 Å, none at 2.86 Å and all at 5.93 Å)", "energy_meV_per_magnetic_atom": -5.5}, {"order": "spins opposed in none of the Co–Co pairs at 2.79 Å, none at 2.86 Å and half at 5.93 Å", "energy_meV_per_magnetic_atom": -2.8}, {"order": "parallel spins", "energy_meV_per_magnetic_atom": 0}, {"order": "spins opposed in none of the Co–Co pairs at 2.79 Å, all at 2.86 Å and half at 5.93 Å", "energy_meV_per_magnetic_atom": 2.7}, {"order": "spins opposed in all of the Co–Co pairs at 2.79 Å, none at 2.86 Å and half at 5.93 Å", "energy_meV_per_magnetic_atom": 6.2}]}, "structure": {"cell": {"a": 8.382, "c": 5.649}, "sites": [["Co", "4i", 0, 0.5, 0.2468], ["As", "4j", 0.1705, 0.1851, 0], ["As", "4j", 0.3266, 0.6897, 0], ["O", "4j", 0.1387, 0.39, 0], ["O", "4j", 0.3615, 0.8932, 0], ["O", "8k", 0.1815, 0.6859, 0.2492]], "relaxed_in": "r²SCAN+U (U = 2.3 eV on Co)", "starting_structure": "a calculated one from the Materials Project"}, "ground_state": {"method": "r²SCAN+U", "program": "dft", "energy_above_hull_meV_per_atom": 0}, "notes_on_the_results": {"notes": ["By their coarse meshes of k-points, the list's energies can be several meV off.", "The crystal's structure is within 0.1 Å of space group P4_2/mbc.", "The crystal's relaxation began in space group P4_2/mbc with 28 atoms in the primitive cell, and didn't keep that symmetry.", "Spins are parallel out to 5.65 Å, and opposed in all of the Co–Co pairs at 5.93 Å and in all at 6.57 Å. The spins form alternating (100) layers, 4.2 Å apart.", "This is the lowest state found from ten collinear starts. The list's distances and energies, per Co, are from rougher runs with fewer k-points, on the structure relaxed from parallel spins. With the two compared states relaxed and with the full k-points, this state lies 5.5 meV per Co below parallel spins. The list leaves out further states, from +5.0 up.", "The electrons with a U may settle in several states, and this is the lowest that a search found in this cell. The orbitals with a U have less symmetry than the starting structure, and the atoms were free to follow. A run that starts from free atoms' orbitals, with high parallel spins, ends instead in a metal. That lies 96 meV per atom above the lowest state that a search of the orbitals finds, with both on a starting guess that a learned potential had relaxed and DFT hadn't."]}}